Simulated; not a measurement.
{"formula": "GeP3", "space_group": "R-3m", "property": "electric field gradients and quadrupole couplings", "method": {"name": "r²SCAN", "program": "dft", "known_error": "In our tests on 74 crystals, 83 quadrupole couplings of various elements lay typically 10% from the measured ones, and within 25% four times in five, though small ones can be far off."}, "notes": ["The gradients are for atoms at rest. Vzz is the tensor's principal value of largest size. A coupling is the size of eQVzz/h, for the isotope's tabulated quadrupole moment Q (Stone, IAEA, INDC(NDS)-0833, 2021)."], "caution": "Some of these results are doubtful; see the notes after them.", "values": {"sites": {"Ge": {"Vzz_1e21_V_per_m2": 0.58, "asymmetry": 0.0, "Vzz_axis": "along c", "isotope": "73Ge", "quadrupole_coupling_size_MHz": 2.73, "highest_NQR_line_MHz": 0.455}, "P": {"Vzz_1e21_V_per_m2": 3.5, "asymmetry": 0.68}}}, "structure": {"cell": {"a": 7.065, "c": 10.092}, "sites": [["Ge", "6c", 0, 0, 0.2362], ["P", "18h", 0.1589, 0.8411, 0.5526]], "relaxed_in": "r²SCAN", "starting_structure": "a measured one from the Crystallography Open Database"}, "ground_state": {"method": "r²SCAN", "program": "dft", "energy_above_hull_meV_per_atom": 40, "magnetic_order": "none"}, "notes_on_the_results": {"notes": ["At Ge, a coarser mesh of k-points changes the gradient by 12%.", "By Löwdin's projections, Ge's p orbital along the axis of Vzz holds 0.82 electrons, and the two across it 0.78 each on average. These counts move charge from anions to cations, so they compare only between sites with like neighbours, and to about 0.03 electron. So small an imbalance says little about the gradient.", "At P, a coarser mesh of k-points may change the gradient by up to a quarter, or by 0.04 × 10²¹ V/m² where it is small."]}, "run_times": {"this_property": ["r²SCAN single point with electric field gradients, 2 runs (8 atoms): 6 s (1,458 k-points) and 12 s (3,200 k-points) on 16 vCPUs.", "r²SCAN single point (8 atoms, 720 k-points): 6 s on 4 vCPUs (AMD EPYC).", "Together these used 5.2 vCPU-minutes."]}}